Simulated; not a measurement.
{"formula": "SrLaGa3O7", "space_group": "Cmm2", "property": "Raman spectrum", "method": {"name": "harmonic modes at Γ, from force constants, Born charges and Raman tensors by perturbation theory in r²SCAN, with Placzek's formula for a powder's areas at 532 nm and 300 K, off resonance", "program": "The DFT code, with our own scripts for the modes, their symmetries and their areas", "known_error": "In our tests on 40 insulators, half of 110 measured Raman lines were met within 1.4%, and nine in ten within 7%; the line of largest area was the one that is measured strongest in 8 of 10 crystals (whose spectra we took from memory), and no efficiency was set against a measured one."}, "notes": ["Strongest means of largest area. Widths aren't calculated, and a narrow line may stand taller.", "Only a few kinds of bond are examined in naming a mode's motion, so it may also stretch others.", "Stability away from Γ wasn't calculated.", "The remaining notes are on the crystal's structure and ground state.", "The gap in r²SCAN is typically 20 to 30% too narrow, by our tests."], "values": {"lines_allowed_by_symmetry": 69, "strongest_line_cm-1": 526, "strongest_line_percent_of_area": 21, "strongest_line_efficiency_1e-9_per_cm_per_sr": 56, "total_efficiency_1e-9_per_cm_per_sr": 270, "lines": [{"frequency_cm-1": 59, "symmetry": "A2", "area_percent_of_strongest": 10, "kinetic_energy_and_motion": "La 61%, Sr 25%"}, {"frequency_cm-1": 63, "symmetry": "B1", "area_percent_of_strongest": "<1", "kinetic_energy_and_motion": "La 51%, O 30%, Ga 19%"}, {"frequency_cm-1": 69, "symmetry": "A2", "area_percent_of_strongest": 1, "kinetic_energy_and_motion": "Sr 52%, O 28%, La 19%"}, {"frequency_cm-1": 72, "symmetry": "B2", "area_percent_of_strongest": 4, "kinetic_energy_and_motion": "Sr 41%, O 36%, Ga 22%"}, {"frequency_cm-1": 104, "symmetry": "B2", "area_percent_of_strongest": 1, "kinetic_energy_and_motion": "Ga 44%, La 38%"}, {"frequency_cm-1": 105, "symmetry": "B1", "area_percent_of_strongest": 4, "kinetic_energy_and_motion": "Sr 56%, Ga 24%"}, {"frequency_cm-1": 111, "symmetry": "B2", "area_percent_of_strongest": 10, "kinetic_energy_and_motion": "Ga 47%, Sr 20%, O 20%"}, {"frequency_cm-1": 113, "symmetry": "A1", "area_percent_of_strongest": 8, "kinetic_energy_and_motion": "Sr 56%, La 40%"}, {"frequency_cm-1": 115, "symmetry": "B1", "area_percent_of_strongest": 12, "kinetic_energy_and_motion": "Ga 72%, O 18%"}, {"frequency_cm-1": 128, "symmetry": "A1", "area_percent_of_strongest": 2, "kinetic_energy_and_motion": "La 32%, Sr 26%, Ga 24%"}, {"frequency_cm-1": 128, "symmetry": "B2", "area_percent_of_strongest": 11, "kinetic_energy_and_motion": "Sr 57%, Ga 15%, La 15%"}, {"frequency_cm-1": 131, "symmetry": "B1", "area_percent_of_strongest": "<1", "kinetic_energy_and_motion": "La 52%, Sr 22%, Ga 17%"}, {"frequency_cm-1": 136, "symmetry": "A2", "area_percent_of_strongest": "<1", "kinetic_energy_and_motion": "Ga 57%, O 31%"}, {"frequency_cm-1": 154, "symmetry": "A1", "area_percent_of_strongest": 2, "kinetic_energy_and_motion": "Ga 51%, O 22%"}, {"frequency_cm-1": 157, "symmetry": "A2", "area_percent_of_strongest": 5, "kinetic_energy_and_motion": "Ga 59%, O 33%"}, {"frequency_cm-1": 159, "symmetry": "A2", "area_percent_of_strongest": "<1", "kinetic_energy_and_motion": "Ga 59%, O 29%"}, {"frequency_cm-1": 160, "symmetry": "B1", "area_percent_of_strongest": 10, "kinetic_energy_and_motion": "O 59%, Ga 34%"}, {"frequency_cm-1": 167, "symmetry": "A1", "area_percent_of_strongest": 1, "kinetic_energy_and_motion": "Ga 55%, O 28%"}, {"frequency_cm-1": 168, "symmetry": "B2", "area_percent_of_strongest": 9, "kinetic_energy_and_motion": "O 48%, Ga 39%"}, {"frequency_cm-1": 175, "symmetry": "A1", "area_percent_of_strongest": 2, "kinetic_energy_and_motion": "Sr 44%, La 22%, Ga 18%"}, {"frequency_cm-1": 178, "symmetry": "B1", "area_percent_of_strongest": "<1", "kinetic_energy_and_motion": "La 43%, Ga 28%, O 28%"}, {"frequency_cm-1": 181, "symmetry": "B2", "area_percent_of_strongest": "<1", "kinetic_energy_and_motion": "Sr 44%, Ga 33%, O 23%"}, {"frequency_cm-1": 203, "symmetry": "A1", "area_percent_of_strongest": 1, "kinetic_energy_and_motion": "Ga 34%, Sr 29%, La 23%"}, {"frequency_cm-1": 210, "symmetry": "A2", "area_percent_of_strongest": "<1", "kinetic_energy_and_motion": "O 79%, Ga 17%"}, {"frequency_cm-1": 210, "symmetry": "A1", "area_percent_of_strongest": "<1", "kinetic_energy_and_motion": "O 50%, Ga 30%, La 17%"}, {"frequency_cm-1": 215, "symmetry": "B2", "area_percent_of_strongest": 8, "kinetic_energy_and_motion": "Ga 52%, O 47%"}, {"frequency_cm-1": 219, "symmetry": "B2", "area_percent_of_strongest": 10, "kinetic_energy_and_motion": "O 86%"}, {"frequency_cm-1": 222, "symmetry": "B1", "area_percent_of_strongest": 3, "kinetic_energy_and_motion": "Ga 63%, O 35%"}, {"frequency_cm-1": 228, "symmetry": "A1", "area_percent_of_strongest": 8, "kinetic_energy_and_motion": "Ga 69%, O 26%"}, {"frequency_cm-1": 237, "symmetry": "B1", "area_percent_of_strongest": 13, "kinetic_energy_and_motion": "O 85%"}, {"frequency_cm-1": 237, "symmetry": "A2", "area_percent_of_strongest": 26, "kinetic_energy_and_motion": "O 92%"}, {"frequency_cm-1": 238, "symmetry": "B2", "area_percent_of_strongest": 10, "kinetic_energy_and_motion": "O 49%, Ga 49%"}, {"frequency_cm-1": 245, "symmetry": "A1", "area_percent_of_strongest": 9, "kinetic_energy_and_motion": "O 65%, Ga 28%"}, {"frequency_cm-1": 264, "symmetry": "B1", "area_percent_of_strongest": 3, "kinetic_energy_and_motion": "Ga 61%, O 37%"}, {"frequency_cm-1": 279, "symmetry": "B2", "area_percent_of_strongest": 10, "kinetic_energy_and_motion": "O 82%, Ga 15%"}, {"frequency_cm-1": 283, "symmetry": "A2", "area_percent_of_strongest": 4, "kinetic_energy_and_motion": "O 72%, Ga 21%"}, {"frequency_cm-1": 287, "symmetry": "B1", "area_percent_of_strongest": 38, "kinetic_energy_and_motion": "O 82%, Ga 16%"}, {"frequency_cm-1": 290, "symmetry": "A2", "area_percent_of_strongest": 2, "kinetic_energy_and_motion": "O 79%, Ga 20%"}, {"frequency_cm-1": 299, "symmetry": "A1", "area_percent_of_strongest": 7, "kinetic_energy_and_motion": "O 88%"}, {"frequency_cm-1": 301, "symmetry": "B2", "area_percent_of_strongest": 3, "kinetic_energy_and_motion": "O 65%, Ga 30%"}, {"frequency_cm-1": 308, "symmetry": "B1", "area_percent_of_strongest": 3, "kinetic_energy_and_motion": "O 79%, Ga 18%"}, {"frequency_cm-1": 333, "symmetry": "A1", "area_percent_of_strongest": 6, "kinetic_energy_and_motion": "O 80%, Ga 19%"}, {"frequency_cm-1": 395, "symmetry": "B2", "area_percent_of_strongest": "<1", "kinetic_energy_and_motion": "O 77%, Ga 23%"}, {"frequency_cm-1": 418, "symmetry": "B1", "area_percent_of_strongest": 2, "kinetic_energy_and_motion": "O 89%"}, {"frequency_cm-1": 419, "symmetry": "A1", "area_percent_of_strongest": 7, "kinetic_energy_and_motion": "O 91%"}, {"frequency_cm-1": 469, "symmetry": "A1", "area_percent_of_strongest": 5, "kinetic_energy_and_motion": "O 81%, Ga 19%; stretches Ga–O"}, {"frequency_cm-1": 487, "symmetry": "B2", "area_percent_of_strongest": 7, "kinetic_energy_and_motion": "O 83%, Ga 17%; stretches Ga–O"}, {"frequency_cm-1": 491, "symmetry": "A1", "area_percent_of_strongest": 8, "kinetic_energy_and_motion": "O 74%, Ga 26%"}, {"frequency_cm-1": 495, "symmetry": "A2", "area_percent_of_strongest": 2, "kinetic_energy_and_motion": "O 85%; stretches Ga–O"}, {"frequency_cm-1": 498, "symmetry": "B1", "area_percent_of_strongest": 3, "kinetic_energy_and_motion": "O 79%, Ga 20%; stretches Ga–O"}, {"frequency_cm-1": 506, "symmetry": "A2", "area_percent_of_strongest": "<1", "kinetic_energy_and_motion": "O 80%, Ga 20%; stretches Ga–O"}, {"frequency_cm-1": 509, "symmetry": "B2", "area_percent_of_strongest": 1, "kinetic_energy_and_motion": "O 79%, Ga 21%; stretches Ga–O"}, {"frequency_cm-1": 515, "symmetry": "B1", "area_percent_of_strongest": 3, "kinetic_energy_and_motion": "O 76%, Ga 24%; stretches Ga–O"}, {"frequency_cm-1": 526, "symmetry": "A1", "area_percent_of_strongest": 100, "kinetic_energy_and_motion": "O 83%, Ga 17%; stretches Ga–O"}, {"frequency_cm-1": 532, "symmetry": "A1", "area_percent_of_strongest": 2, "kinetic_energy_and_motion": "O 72%, Ga 28%; stretches Ga–O"}, {"frequency_cm-1": 622, "symmetry": "B2", "area_percent_of_strongest": 6, "kinetic_energy_and_motion": "O 88%; stretches Ga–O"}, {"frequency_cm-1": 642, "symmetry": "B2", "area_percent_of_strongest": 1, "kinetic_energy_and_motion": "O 87%; stretches Ga–O"}, {"frequency_cm-1": 651, "symmetry": "B1", "area_percent_of_strongest": 3, "kinetic_energy_and_motion": "O 88%; stretches Ga–O"}, {"frequency_cm-1": 654, "symmetry": "A1", "area_percent_of_strongest": 7, "kinetic_energy_and_motion": "O 89%; stretches Ga–O"}, {"frequency_cm-1": 659, "symmetry": "B1", "area_percent_of_strongest": "<1", "kinetic_energy_and_motion": "O 88%; stretches Ga–O"}, {"frequency_cm-1": 660, "symmetry": "B2", "area_percent_of_strongest": 2, "kinetic_energy_and_motion": "O 90%; stretches Ga–O"}, {"frequency_cm-1": 662, "symmetry": "A2", "area_percent_of_strongest": 1, "kinetic_energy_and_motion": "O 91%; stretches Ga–O"}, {"frequency_cm-1": 678, "symmetry": "A1", "area_percent_of_strongest": 52, "kinetic_energy_and_motion": "O 91%; stretches Ga–O"}, {"frequency_cm-1": 681, "symmetry": "B1", "area_percent_of_strongest": 1, "kinetic_energy_and_motion": "O 90%; stretches Ga–O"}, {"frequency_cm-1": 726, "symmetry": "A1", "area_percent_of_strongest": 1, "kinetic_energy_and_motion": "O 92%; stretches Ga–O"}, {"frequency_cm-1": 741, "symmetry": "A2", "area_percent_of_strongest": "<1", "kinetic_energy_and_motion": "O 94%; stretches Ga–O"}, {"frequency_cm-1": 757, "symmetry": "A1", "area_percent_of_strongest": 3, "kinetic_energy_and_motion": "O 96%; stretches Ga–O"}, {"frequency_cm-1": 780, "symmetry": "B2", "area_percent_of_strongest": "<1", "kinetic_energy_and_motion": "O 93%; stretches Ga–O"}, {"frequency_cm-1": 810, "symmetry": "B1", "area_percent_of_strongest": "<1", "kinetic_energy_and_motion": "O 92%; stretches Ga–O"}], "optical_modes_by_where_symmetry_allows_them": {"Raman": "13A2", "Raman and infrared": "20A1 + 18B1 + 18B2"}, "mean_electronic_permittivity": 3.42}, "structure": {"cell": {"a": 11.395, "b": 11.372, "c": 5.336}, "sites": [["Sr", "4e", 0, 0.1616, 0], ["La", "4d", 0.3364, 0, 0.0173], ["Ga", "4c", 0.25, 0.25, 0.51], ["Ga", "4d", 0.144, 0, 0.4751], ["Ga", "4e", 0, 0.3565, 0.5426], ["O", "2a", 0, 0, 0.3273], ["O", "2b", 0, 0.5, 0.7067], ["O", "4d", 0.1485, 0, 0.8119], ["O", "4e", 0, 0.3683, 0.205], ["O", "8f", 0.1264, 0.2918, 0.7114], ["O", "8f", 0.2158, 0.1241, 0.305]], "relaxed_in": "r²SCAN", "starting_structure": "a calculated one from the Alexandria database"}, "ground_state": {"method": "r²SCAN", "program": "dft", "energy_above_hull_meV_per_atom": 0, "magnetic_order": "none"}, "notes_on_the_results": {"notes": ["In the vibration at 526 cm⁻¹, with the largest move of an atom taken as 0.1 Å, the first-order changes of length include −0.05 to +0.08 Å for Ga–O (1.80 to 1.87 Å long, and changing most at 1.85), −0.06 to 0.00 Å for La–O (2.41 to 2.59 Å long, and changing most at 2.50) and −0.07 to +0.01 Å for Sr–O (2.54 to 2.98 Å long, and changing most at 2.58).", "For the three strongest lines, the sites with at least 15% of the kinetic energy are: O5 (41%) and O6 (32%) in the A1 line at 526 cm⁻¹; O3 (74%) in the A1 line at 678 cm⁻¹; O3 (66%) in the B1 line at 287 cm⁻¹. An element's sites are numbered in the structure's order.", "Polar modes are given at their transverse frequencies, with only the Raman area that is scattered within about 15 cm⁻¹ of those. Their longitudinal and oblique waves scatter at other frequencies, up to 821 cm⁻¹, and are left out of the lines, the total and the shares."]}, "run_times": {"this_property": ["r²SCAN DFPT Γ-point phonons, permittivity and Born charges with their ground state (24 atoms, 24 k-points, further k-points of its own for the field's response): 74 s on 16 vCPUs (AMD EPYC).", "r²SCAN DFPT Raman tensors and χ⁽²⁾ with their ground state (24 atoms, 12 k-points, 36-point k-mesh for the density and further k-points of its own for the field's response): 1.7 min on 16 vCPUs (AMD EPYC).", "Together these used 47 vCPU-minutes."]}}